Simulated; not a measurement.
{"formula": "La5MgAl3", "space_group": "P6_3/mcm", "property": "relaxed structure and formation energy", "method": {"name": "r²SCAN", "program": "dft", "known_error": "On alloys and other crystals with few anions or none in our tests, it missed measured formation enthalpies by 0.05 eV per atom and volumes by 1.5% on average. Its competing phases and elements may have used any of our builds. Put on one zero, their energies agreed within 0.13 meV per atom in nine of ten, but about one magnetic run in fifty ended in another state."}, "notes": ["The hull is built from a list of measured and predicted phases of these elements, in the same method. Most of those were relaxed by a learned potential and then loosely by DFT, which in a few left the potential's cell as it was.", "The states at the Fermi level are averaged over about 0.1 eV.", "A label such as La1 counts that element's sites, in the structure's order.", "The formation energy is relative to double hcp La, hcp Mg and fcc Al.", "Our list of phases has no other structure of this formula, so none was compared."], "values": {"formation_energy_eV_per_atom": -0.264, "energy_above_hull_meV_per_atom": 80, "cohesive_energy_eV_per_atom": 3.84, "band_gap_eV": 0.0, "states_at_fermi_level_per_eV_per_atom": 1.0, "unenhanced_sommerfeld_coefficient_mJ_per_K2_per_mol_of_atoms": 2.35, "density_g_per_cm3": 4.98, "volume_Å3_per_atom": 29.64, "magnetic_order": "none", "dimensions_of_bonding": 3, "is_polar": false, "nearest_neighbours_Å": {"La–Al": 3.14, "La–La": 3.41, "Mg–Mg": 3.41}, "neighbours": {"Mg": "2 Mg at 3.41 Å and 6 La at 3.46 Å", "La1": "8 La (2 at 3.41 and 6 at 3.67 Å) and 6 Al at 3.56 Å", "La2": "5 Al (2 at 3.14, 1 at 3.24 and 2 at 3.42 Å), 2 Mg at 3.46 Å and 4 La at 3.67 Å", "Al": "9 La at 3.14 to 3.56 Å"}, "shortest_distances_of_other_pairs_Å": {"Mg–Al": 3.68}, "lowest_mixture_of_other_formulas": [{"formula": "LaAl", "space_group": "Cmcm", "share_of_atoms": 0.5, "formation_energy_eV_per_atom": -0.466, "structure_is_from": "the Materials Project"}, {"formula": "La3Al", "space_group": "P6_3/mmc", "share_of_atoms": 0.333, "formation_energy_eV_per_atom": -0.259, "structure_is_from": "the Materials Project"}, {"formula": "LaMg2", "space_group": "Fd-3m", "share_of_atoms": 0.167, "formation_energy_eV_per_atom": -0.15, "structure_is_from": "the Materials Project"}], "energy_above_that_mixture_meV_per_atom": 80}, "structure": {"cell": {"a": 9.504, "c": 6.821}, "sites": [["Mg", "2b", 0, 0, 0], ["La", "4d", "1/3", "2/3", 0], ["La", "6g", 0.3162, 0, 0.25], ["Al", "6g", 0.6567, 0, 0.25]], "relaxed_in": "r²SCAN", "before_relaxation": {"source": "a guess, made by putting other elements into a known structure and scaling its cell", "space_group": "P6_3/mcm", "cell": {"a": 9.361, "c": 6.883}, "sites": [["Mg", "2b", 0, 0, 0], ["La", "4d", "1/3", "2/3", 0], ["La", "6g", 0.3359, 0, 0.25], ["Al", "6g", 0.6711, 0, 0.25]]}}, "notes_on_the_results": {"notes": ["DFT reaches this structure both by itself and after a learned potential has taken the relaxation's first steps. No distortion of lower symmetry was looked for, except any that an order of spins or orbitals brings, so the crystal may be unstable against one.", "Weak moments appear on a coarse mesh of k-points, but not on the finest."]}, "run_times": {"relaxation_and_ground_state": ["The learned potential PET-MAD, first guess at the structure, which DFT may not use (18 atoms): 11 s on 4 vCPUs (AMD EPYC).", "r²SCAN single point, 9 runs (18 atoms): from 17 s (80 k-points, light settings) to 76 s (80 k-points, spin-polarised, light settings) on 4 vCPUs (AMD EPYC), summing to 7.1 min.", "r²SCAN single point, 10 runs: from 15 s (18 atoms, 80 k-points, spin-polarised, light settings) to 51 s (36 atoms, 40 k-points, spin-polarised, light settings) on 16 vCPUs (AMD EPYC), summing to 5.2 min.", "r²SCAN relaxation, 3 runs (18 atoms, spin-polarised): from 34 s (36 k-points, 6 steps) to 45 s (96 k-points, 5 steps) on 16 vCPUs (AMD EPYC), summing to 2.0 min.", "r²SCAN single point with band energies (18 atoms, 96 k-points, bands at 68 k-points): 16 s on 16 vCPUs (AMD EPYC).", "Together these used 2.5 vCPU-hours."]}}